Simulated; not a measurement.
{"formula": "Hf3Ir2CuAl3", "space_group": "P-62m", "property": "Bader charges", "method": {"name": "r²SCAN, with Bader's analysis of the density", "program": "our DFT code", "known_error": "In our tests on over 100 crystals, our DFT code's and VASP's mean charges of an element differed by 0.01 e in the median, and by about 0.3 e at most, in perchlorates, where our DFT code's match a calculation with all the electrons."}, "notes": ["A Bader charge is not an oxidation state: in a salt it's usually smaller, and in an alloy it also counts how the atoms share the space.", "Our own script averages the atoms' charges, and gives any maximum of the density on a bond between two like atoms of a non-metal or metalloid to those atoms.", "Electrons between the atoms, as in an electride, count as an atom's unless the density has a maximum there.", "The values leave out spin–orbit coupling."], "values": {"mean_charges_e": {"Hf": 1.68, "Ir": -3.1, "Cu": -2.66, "Al": 1.28}, "mean_basin_volumes_Å3": {"Hf": 13.4, "Ir": 28.5, "Cu": 24.0, "Al": 9.7}}, "structure": {"cell": {"a": 7.184, "c": 3.362}, "sites": [["Hf", "3f", 0.4001, 0, 0], ["Ir", "2d", "1/3", "2/3", 0.5], ["Cu", "1a", 0, 0, 0], ["Al", "3g", 0.7428, 0, 0.5]], "relaxed_in": "r²SCAN", "starting_structure": "a calculated one from the Open Quantum Materials Database"}, "ground_state": {"method": "r²SCAN", "program": "our DFT code", "energy_above_hull_meV_per_atom": 11, "magnetic_order": "none"}, "run_times": {"this_property": ["Our DFT code, r²SCAN single point with Bader charges (9 atoms, 735 k-points): 49 s on 4 vCPUs (AMD EPYC)."]}}